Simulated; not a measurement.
{"formula": "LaLu0.25Sc0.75O3", "space_group": "Pnma", "property": "random alloy", "of": {"alloy": "LaLu1-xScxO3", "x": 0.75}, "method": {"name": "r²SCAN on a special quasirandom cell of 120 atoms, at 0 K and without the entropy of mixing; the gap is HSE06's without spin–orbit coupling, self-consistent on one k-point, plus what a dense mesh adds in the end members, and with degenerate band edges averaged", "program": "The DFT code, and icet 4.0 for the arrangement", "known_error": "In our tests on crystals other than halides to which it gave 4 to 6 eV, HSE06 missed 14 measured band gaps by 0.4 eV on average, nearly always too narrow, and 28 edges of absorption by as much, either way; in 15 alloys, mostly of tetrahedral semiconductors, its bowing was 0.2 eV off on average."}, "notes": ["A point with no name holds a band edge of an end member, and in the alloy may lie on a valley's slope.", "In our tests two codes' mixing energies differed by up to 1.3 meV per atom, which here would be 0.03 eV in the interaction parameter.", "The distances are means over each shared site's 6 nearest atoms.", "Coordinates of k are in the reciprocal axes of the conventional cell."], "caution": "Some of these results are doubtful; see the notes after them.", "structure": {"cell": {"a": 5.853, "b": 8.166, "c": 5.713}, "sites": [["La", "4c", 0.046, 0.25, 0.4882], [{"Lu": 0.25, "Sc": 0.75}, "4a", 0, 0, 0], ["O", "4c", 0.4629, 0.25, 0.6038], ["O", "8d", 0.2017, 0.5551, 0.7014]], "relaxed_in": "r²SCAN", "starting_structure": "one between the relaxed LaLuO3 and LaScO3, both begun in the structure of LaLuO3, which is a calculated one from the Materials Project"}, "values": {"band_gap_eV": 5.86, "band_gap_with_spin_orbit_eV": 5.62, "gap_type": null, "valence_top_at": "Γ", "conduction_bottom_at": "Γ", "gaps_to_the_conduction_edge_at_other_points_eV": {"near k = (0.05, 0.04, 0.25)": 5.95, "zone-boundary point k = (0.5, 0, 0.5)": 6.25}, "bowing_at_this_x_eV": 0.62, "bowing_with_spin_orbit_eV": 1.59, "end_members_gaps_in_this_structure_eV": {"LaLuO3": 6.32, "LaScO3": 5.85}, "mixing_energy_meV_per_atom": 5.7, "interaction_parameter_eV_per_shared_site": 0.151, "formation_energy_eV_per_atom": -3.815, "density_g_per_cm3": 6.43, "volume_Å3_per_atom": 13.65, "volume_above_vegards_law_percent": 0.1, "mean_nearest_neighbour_distances_Å": {"Lu–O": 2.19, "Sc–O": 2.12}}, "ground_state": {"method": "r²SCAN", "program": "dft", "energy_above_hull_meV_per_atom": 6}, "notes_on_the_results": {"notes": ["The direct and indirect gaps are too close to tell which is the smaller.", "The gap with spin–orbit coupling is HSE06's, less the 0.24 eV that the coupling takes from r²SCAN's gap in this cell.", "The structure is the supercell's average, in LaLuO3's symmetry, and the atoms lie up to 0.15 Å from its sites. A learned potential took the relaxation's first steps, and DFT finished it.", "The formation energy is relative to double hcp La, hcp Lu (ferromagnetic in r²SCAN, unlike the real metal; the moments lower that metal by about 25 meV per Lu atom), hcp Sc (ferromagnetic in r²SCAN, unlike the real metal; the moments lower that metal by about 40 meV per Sc atom) and O₂ molecules."]}, "run_times": {"this_property": ["r²SCAN single point, 2 runs (20 atoms): 12 s (36 k-points, spin-polarised) and 17 s (144 k-points) on 4 vCPUs (AMD EPYC).", "r²SCAN relaxation (20 atoms, 36 k-points, 6 steps): 9 s on 16 vCPUs (AMD EPYC).", "r²SCAN single point with band energies (20 atoms, 36 k-points, bands at 72 k-points): 15 s on 16 vCPUs (AMD EPYC).", "r²SCAN single point with band energies (20 atoms, 36 k-points, bands at 4 k-points): 35 s on 4 vCPUs (Intel Xeon).", "The learned potential PET-MAD, first guess at the structure, which DFT may not use (20 atoms): 19 s on 4 vCPUs (AMD EPYC).", "r²SCAN single point, 4 runs (20 atoms): from 16 s (36 k-points, spin-polarised) to 25 s (48 k-points) on 4 vCPUs (AMD EPYC), summing to 82 s.", "r²SCAN relaxation (20 atoms, 36 k-points, 5 steps): 16 s on 4 vCPUs (AMD EPYC).", "r²SCAN relaxation (120 atoms, 2×2×2 k-mesh, 5 steps): 2.1 min on 16 vCPUs (AMD EPYC).", "r²SCAN single point with band energies, 2 runs: 9 s (20 atoms, 36 k-points, bands at 72 k-points) and 50 s (120 atoms, 1 k-point, bands at 7 k-points) on 16 vCPUs (AMD EPYC).", "r²SCAN single point with band energies, 4 runs (20 atoms): from 7 s (6 k-points, bands at 4 k-points) to 15 s (36 k-points, bands at 19 k-points) on 4 vCPUs (AMD EPYC), summing to 43 s.", "The learned potential PET-MAD, relaxations of the shaken end members, with the choice of their supercell (120 atoms): 88 s on 4 vCPUs (AMD EPYC).", "HSE06 single point with band energies, 4 runs (20 atoms, bands at 4 k-points): from 21 s (24 k-points) to 32 s (6 k-points) on 16 vCPUs (AMD EPYC), summing to 1.8 min.", "icet and the learned potential PET-MAD, search for a special quasirandom structure, and its relaxation to start DFT from (120 atoms): 34 s on 4 vCPUs (Intel Xeon).", "r²SCAN+SOC single point with band energies, 2 runs (20 atoms, 6 k-points, bands at 4 k-points): 22 to 25 s each on 4 vCPUs (AMD EPYC).", "r²SCAN+SOC single point with band energies (120 atoms, 1 k-point, bands at 1 k-point): 2.1 min on 16 vCPUs (AMD EPYC).", "HSE06 single point with unfolded bands (120 atoms, 1 k-point, bands at 4 k-points): 57 min on 16 vCPUs (AMD EPYC).", "Together these used 18 vCPU-hours.", "Its runs, timed or not, include those on its pure end members."]}}